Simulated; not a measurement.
{"formula": "YPt8", "space_group": "I4/mmm", "property": "Bader charges", "method": {"name": "r²SCAN, with Bader's analysis of the density", "program": "our DFT code", "known_error": "In our tests on over 100 crystals, our DFT code's and VASP's mean charges of an element differed by 0.01 e in the median, and by about 0.3 e at most, in perchlorates, where our DFT code's match a calculation with all the electrons."}, "notes": ["Sites are numbered by element in the order of the structure's list, and are given only where an element's atoms differ by 0.05 e or more.", "A Bader charge is not an oxidation state: in a salt it's usually smaller, and in an alloy it also counts how the atoms share the space.", "Our own script averages the atoms' charges, and gives any maximum of the density on a bond between two like atoms of a non-metal or metalloid to those atoms.", "Electrons between the atoms, as in an electride, count as an atom's unless the density has a maximum there.", "The values leave out spin–orbit coupling."], "structure": {"cell": {"a": 8.519, "c": 4.003}, "sites": [["Y", "2a", 0, 0, 0], ["Pt", "8h", 0.331, 0.331, 0], ["Pt", "8i", 0.3348, 0, 0]], "relaxed_in": "r²SCAN", "starting_structure": "a calculated one from the Alexandria database"}, "values": {"mean_charges_e": {"Y": 1.78, "Pt": -0.22}, "charges_of_unlike_sites_e": {"Pt1": -0.28, "Pt2": -0.17}, "mean_basin_volumes_Å3": {"Y": 11.7, "Pt": 16.7}}, "ground_state": {"method": "r²SCAN", "program": "our DFT code", "energy_above_hull_meV_per_atom": 50, "magnetic_order": "none"}, "run_times": {"this_property": ["Our DFT code, r²SCAN single point with Bader charges (9 atoms, 648 k-points): 21 s on 4 vCPUs (AMD EPYC)."]}}